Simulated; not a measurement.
{"formula": "CaLaPuO6", "space_group": "P-31c", "property": "refractive index and optical absorption", "method": {"name": "r²SCAN by independent particles, moved to HSE06's gap, without excitons, local fields, phonons or spin–orbit coupling", "program": "dft", "known_error": "We have no test on magnets, and in our tests on 54 other crystals with direct gaps over 1.2 eV, it missed the refractive index measured below the gap by 3% on average."}, "notes": ["Spin–orbit coupling, which is left out, splits a partly filled f shell, and may change the gap and this spectrum markedly.", "The onsets share the error of HSE06's gap. We have no test on such magnets, and in our tests on four magnetic dioxides of actinides HSE06 missed the measured gap by 0.3 eV on average.", "The remaining notes are on the crystal's structure and ground state.", "A partly filled 5f shell has several states in r²SCAN, and a calculation can end in one that is up to 0.1 eV per atom above the lowest, with another gap and another ranking of the magnetic orders.", "r²SCAN puts the filled 5f levels of plutonium too high and the empty ones too low, so the real gap may be much wider than r²SCAN's, as it was by 1.5 to 2 eV in our tests of three dioxides.", "With spin–orbit coupling a gap in r²SCAN is usually too narrow, so it needn't be nearer the real one than the gap without.", "r²SCAN can choose the wrong magnetic order, or give one to a crystal that really has none."], "caution": "The crystal's structure or ground state is in some doubt; see the notes after the results.", "structure": {"cell": {"a": 5.747, "c": 9.81}, "sites": [["Ca", "2c", "1/3", "2/3", 0.25], ["La", "2b", 0, 0, 0], ["Pu", "2d", "2/3", "1/3", 0.25], ["O", "12i", 0.0424, 0.3765, 0.6377]], "relaxed_in": "r²SCAN", "starting_structure": "a calculated one from the Alexandria database"}, "values": {"refractive_index_at_long_wavelengths": 2.15, "electronic_permittivity": 4.62, "refractive_index_at_589_nm": 2.26, "refractive_index_at_589_nm_by_polarisation": {"across c": 2.29, "along c": 2.2}, "birefringence_at_long_wavelengths": 0.083, "birefringence_at_589_nm": 0.09, "abbe_number": 13, "onset_of_direct_absorption_at_1_per_μm_eV": 3.23, "onset_above_band_gap_eV": 0.05, "onset_of_direct_absorption_at_10_per_μm_eV": 3.51, "direct_absorption_at_589_nm_per_μm": 0, "efficiency_of_an_ideal_solar_cell_0.5_μm_thick_by_direct_absorption_percent": 2.5}, "ground_state": {"method": "r²SCAN", "program": "dft", "energy_above_hull_meV_per_atom": 45, "magnetic_order": "antiferromagnetic", "kind_of_order_is_decided_in_this_method": false}, "notes_on_the_results": {"notes": ["Every transition is moved up by 1.13 eV, which makes the least direct gap 3.23 eV, as in HSE06. The band gap in HSE06 is 3.18 eV, and without phonons nothing is absorbed between the two.", "The transition across r²SCAN's least direct gap, at Γ, is weak: its Kane energy 2|p|²/m is 0.14 eV, as a mean over polarisations (0.02 across c and 0.37 along c). That is summed over the 3 transitions within about 0.03 eV of the lowest. The first transition at that point whose mean Kane energy is 1 eV or more lies 2.78 eV higher.", "The polarisations' onsets lie close together: their spread, from where one reaches 1 per μm to where all do, is 0.07 eV.", "Up to 10 eV, the mean ε₂, smoothed by 0.1 eV, has 5 peaks, of which the lowest in energy and the most prominent are 5.4 at 4.0 eV, 6.0 at 6.2 eV, 6.2 at 7.1 eV and 4.6 at 8.4 eV.", "Sunlight (AM1.5G) offers 1.1 mA/cm² above the band gap of 3.18 eV, of which a film 500 nm thick on a mirror, with no reflection at its front, absorbs 1.0 by direct transitions. With only the radiative loss of a perfect absorber with that gap, a film's efficiency would be 2.5%.", "In a magnet one shift for all transitions is crude, and those within an ion's own shell, which colour many such crystals, are missing. With Pu, spin–orbit coupling could lower the edge by anything from almost nothing to about 1.2 eV, and no value from this spectrum is corrected for that. If p, d or f levels of Pu form a band edge, spin–orbit coupling mixes them, which can brighten a weak or forbidden transition, though not one that parity forbids. r²SCAN misplaces the f levels of La and Pu, so the transitions from or to them are unreliable.", "The remaining notes are on the crystal's structure and ground state.", "The ground state's moments on plutonium are the spins alone, without the orbital moments that spin–orbit coupling brings. The real moments on plutonium, and their order, may be quite different, or they may vanish.", "The magnetic order is undecided, since the lowest states are too close to rank with confidence.", "The gap depends on the order: in r²SCAN and on the same k-points, another state, with a net moment of 1.0 μB per formula unit, has a gap that is 0.05 eV narrower."]}, "run_times": {"this_property": ["HSE06 single point with band energies, 2 runs (18 atoms, 48 k-points, bands at 3 k-points, spin-polarised): 3.0 to 4.1 min each on 16 vCPUs (AMD EPYC).", "PBEsol+U single point, 2 runs (18 atoms, 12 k-points, spin-polarised): 21 to 25 s each on 4 vCPUs (Intel Xeon).", "PBEsol+U search for the lowest filling of the orbitals (18 atoms, 12 k-points, spin-polarised, light settings): 81 s on 4 vCPUs (Intel Xeon).", "r²SCAN single point with independent-particle optics, 2 runs (18 atoms, 196 k-points, spin-polarised): 64 s (1 k-point for the optics, 85 empty bands) and 15 min (117 empty bands, k·p interpolation between the k-points) on 16 vCPUs (Intel Xeon).", "Together these used 6.2 vCPU-hours."]}}